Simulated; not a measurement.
{"formula": "ZnGa2Se4", "space_group": "P-42m", "property": "Seebeck coefficient against doping and temperature", "of": {"carriers": "electrons"}, "method": {"name": "Boltzmann equation at a constant relaxation time, on r²SCAN's bands with spin–orbit coupling", "program": "The DFT code and BoltzTraP2 26.3.1", "known_error": "In our only tests with gaps over 1 eV in r²SCAN, on three oxides and TiCoSb, whose gaps reach 2.2 eV, it fell short of all 14 measured coefficients, typically by a third."}, "notes": ["BoltzTraP2 interpolated the bands from 192 k-points that symmetry leaves distinct, and misses further points near the edges by about 1 meV.", "Each mass is that of one parabolic band with as many electrons and the same conductivity or Seebeck coefficient.", "The values without an axis are for grains of all orientations side by side.", "While one sign of carrier conducts, the coefficient depends on how the relaxation time changes with energy, and not on its length. The second set of values has scattering in proportion to the density of states, which in doped crystals missed measurements by more, nearly always falling short, and sometimes had the wrong sign.", "Doping only moves the Fermi level in the static crystal's bands, which is crude at 10²¹ per cm³. Phonon drag and polarons are left out, and whether the crystal can be so doped or so heated isn't calculated.", "The remaining notes are on the crystal's structure and ground state.", "The gap in r²SCAN is typically 20 to 30% too narrow, by our tests."], "caution": "Some of these results are doubtful; see the notes after them.", "values": {"net_doping_per_cm3": [1e+18, 1e+19, 1e+20, 1e+21], "seebeck_coefficient_microvolt_per_K": {"300 K": [-264, -102, -54, null], "600 K": [-366, -187, -100, null], "900 K": [-449, -264, -143, null]}, "seebeck_coefficient_with_scattering_by_density_of_states_microvolt_per_K": {"300 K": [-213, -62, 5, null], "600 K": [-297, -116, -2, null], "900 K": [-352, -163, -26, null]}, "seebeck_coefficient_by_axis_microvolt_per_K": {"a": {"300 K": [-265, -102, -54, null], "600 K": [-366, -187, -100, null], "900 K": [-450, -266, -145, null]}, "c": {"300 K": [-264, -101, -54, null], "600 K": [-364, -186, -98, null], "900 K": [-447, -262, -140, null]}}, "conductivity_over_relaxation_time_1e18_per_ohm_m_s": {"300 K": [0.16, 1.5, 11, null], "600 K": [0.15, 1.4, 11, null], "900 K": [0.13, 1.2, 10, null]}, "conductivity_over_relaxation_time_by_axis_1e18_per_ohm_m_s": {"a": {"300 K": [0.16, 1.5, 11, null], "600 K": [0.15, 1.4, 11, null], "900 K": [0.13, 1.3, 10, null]}, "c": {"300 K": [0.16, 1.4, 10, null], "600 K": [0.14, 1.3, 10, null], "900 K": [0.12, 1.2, 9.5, null]}}, "undoped_seebeck_coefficient_microvolt_per_K": {"900 K": -588}, "undoped_seebeck_coefficient_with_scattering_by_density_of_states_microvolt_per_K": {"900 K": -859}, "undoped_seebeck_coefficient_by_axis_microvolt_per_K": {"a": {"900 K": -555}, "c": {"900 K": -664}}, "undoped_conductivity_over_relaxation_time_1e18_per_ohm_m_s": {"900 K": 0.00037}, "undoped_conductivity_over_relaxation_time_by_axis_1e18_per_ohm_m_s": {"a": {"900 K": 0.00038}, "c": {"900 K": 0.00034}}, "undoped_carriers_of_each_sign_per_cm3": {"900 K": 2300000000000000.0}, "fermi_level_above_the_conduction_band_bottom_eV": {"300 K": [-0.01, 0.09, 0.32, null], "600 K": [-0.08, 0.06, 0.3, null], "900 K": [-0.19, 0.0, 0.27, null]}, "conductivity_mass_in_electron_masses": {"300 K": [0.18, 0.19, 0.26, null], "600 K": [0.19, 0.2, 0.27, null], "900 K": [0.22, 0.23, 0.28, null]}, "seebeck_mass_in_electron_masses": {"300 K": [0.16, 0.17, 0.39, null], "600 K": [0.18, 0.2, 0.39, null], "900 K": [0.24, 0.26, 0.41, null]}, "highest_power_factor_over_relaxation_time_1e10_W_per_m_K2_s": {"300 K": 3.6, "600 K": 13, "900 K": 28}, "doping_at_that_power_factor_per_cm3": {"300 K": 2e+20, "600 K": 4e+20, "900 K": 4e+20}, "seebeck_coefficient_at_that_power_factor_microvolt_per_K": {"300 K": -44, "600 K": -64, "900 K": -92}, "with_a_coefficient_of_at_least_100_microvolt_per_K": {"highest_power_factor_over_relaxation_time_1e10_W_per_m_K2_s": {"300 K": 1.6, "600 K": 10, "900 K": 27}, "doping_at_that_power_factor_per_cm3": {"300 K": 6e+18, "600 K": 1e+20, "900 K": 3e+20}, "seebeck_coefficient_at_that_power_factor_microvolt_per_K": {"300 K": -133, "600 K": -101, "900 K": -101}}, "gap_of_these_bands_eV": 1.57}, "structure": {"cell": {"a": 5.463, "c": 5.635}, "sites": [["Zn", "1a", 0, 0, 0], ["Ga", "2f", 0.5, 0, 0.5], ["Se", "4n", 0.2659, 0.2659, 0.2394]], "relaxed_in": "r²SCAN", "starting_structure": "a calculated one from the Alexandria database"}, "ground_state": {"method": "r²SCAN", "program": "dft", "energy_above_hull_meV_per_atom": 9, "magnetic_order": "none"}, "notes_on_the_results": {"notes": ["The bands have a gap of 1.57 eV, against a gap of 1.68 eV without spin–orbit coupling.", "Within 0.3 eV of their bottom, the conduction bands have minima at Γ (one valley), at A (one valley, 0.25 eV higher) and at A (one valley, 0.29 eV higher). Valleys with a barrier of under 15 meV between them count as one.", "The undoped values hang on the gap, and the coefficient above all on the assumption that electrons and holes have the same relaxation time. At 900 K they hold only for a perfect crystal, since a real one's defects can outnumber so few carriers. At 900 K the coefficient can be tens of μV/K off, since the sums count no state over 18 kT from the Fermi level. At 300 and 600 K the gap is too wide for the sums to give them.", "A null Seebeck coefficient at one doping is where the Fermi level would lie over 0.5 eV beyond the gap, which wasn't calculated.", "The highest power factor is sought among the dopings of 10¹⁷ to 10²¹ per cm³ that give the coefficient the carriers' own sign, and leave the Fermi level within 0.5 eV of the gap. At 600 and 900 K it is still rising at one of those limits. At 300, 600 and 900 K its coefficient is under 100 μV/K in size, so the carriers' own conduction of heat would leave a poor thermoelectric.", "The remaining notes are on the crystal's structure and ground state.", "The crystal lies 9 meV per atom above another structure of this formula, one from the Materials Project in space group I-4."]}, "run_times": {"this_property": ["r²SCAN+SOC single point with band energies, 3 runs (7 atoms, 54 k-points): from 19 s (bands at 36 k-points) to 44 s (bands at 117 k-points) on 16 vCPUs (Intel Xeon), summing to 86 s.", "r²SCAN+SOC single point with band energies (7 atoms, 54 k-points, bands at 3 k-points): 12 s on 4 vCPUs (AMD EPYC).", "BoltzTraP2, band interpolation and Boltzmann transport (7 atoms, 12 bands, 192 irreducible k-points): 10 s on 4 vCPUs (AMD EPYC).", "BoltzTraP2, band interpolation and search for valleys (7 atoms, 12 bands, 192 irreducible k-points): 9 s on 4 vCPUs (AMD EPYC).", "Together these used 25 vCPU-minutes."]}}